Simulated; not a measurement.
{"formula": "Fe4N", "space_group": "Pm-3m", "property": "a structure, formation energy and energy above competing phases from up to four learned potentials", "method": {"name": "a look by learned potentials, starting from the crystal as relaxed in r²SCAN", "program": "UPET 0.3.1; MACE 0.3.16; ASE 3.30", "run_in": "the learned potential PET-OMATPES", "as_run": ["Learned potentials relaxed the crystal again, with its symmetry kept, so the structure and all values here come from their relaxations and not from DFT's. They give no moments and no gap. This is PET-OMATPES's structure."], "in_general": "Up to four learned potentials, and not DFT, relax the crystal, its elements and its likeliest competing phases: PET-MAD 1.6 and PET-OMATPES, which learned r²SCAN, and PET-OMat and MACE-MPA-0, which learned PBE. The first that suits it gives the values. None has dispersion or tells magnetic orders apart. For nine in ten dense, nonmagnetic crystals, volume was within 1% of r²SCAN's, and energy above competing phases within 25 meV per atom. ASE relaxes each structure, and our own scripts compare their energies. A gas is taken as a solid, with a fixed correction to r²SCAN's gas in the potentials that learned that functional.", "caveats": ["In our tests against r²SCAN, PET-OMATPES's formation energies were typically 0.1 eV too high for each Fe (with a scatter of 0.15).", "This is the accepted structure, with N in an octahedron of Fe. It has also been described in P-43m."]}, "notes": ["potential | learned from | space group | volume (Å³ per atom) | formation energy (eV per atom) | height above the lowest mixture (meV per atom)", "Fixed settings of the potentials' relaxations of a crystal and its competing phases, unless a run says otherwise: BFGS moves the atoms and the cell together, in steps of up to 0.15 Å, until the forces are under 0.003 eV/Å or ten energies in a row lie within 0.04 meV per atom. It stops after 300 steps, or fewer in a cell of over 20 atoms, and has then settled only if its energy moved by under 2 meV per atom in the last fifth of those steps."], "caution": "Some of these results are doubtful; see the notes after them.", "structure": {"cell": {"a": 3.791}, "sites": [["Fe", "1a", 0, 0, 0], ["Fe", "3c", 0, 0.5, 0.5], ["N", "1b", 0.5, 0.5, 0.5]], "relaxed_in": "r²SCAN", "starting_structure": "a calculated one from the Alexandria database"}, "values": {"volume_in_a_learned_potential_at_its_own_relaxed_structure_in_Å³_per_atom": 10.88, "formation_energy_in_a_learned_potential_at_its_own_relaxed_structures_in_eV_per_atom": -0.069, "energy_above_competing_phases_in_a_learned_potential_at_its_own_relaxed_structures_in_meV_per_atom": -24}, "notes_on_the_results": {"notes": ["Learned potentials relaxed the crystal again, with its symmetry kept, so the structure and all values here come from their relaxations and not from DFT's. They give no moments and no gap. This is PET-OMATPES's structure.", "Relaxed Fe₄N: space group Pm-3m, 5 atoms in the primitive cell, 10.88 Å³ per atom, 7.24 g/cm³", "{\"group\": \"Pm-3m\", \"cell\": {\"a\": 3.789}, \"sites\": [[\"Fe\", \"1a\", 0, 0, 0], [\"Fe\", \"3c\", 0, 0.5, 0.5], [\"N\", \"1b\", 0.5, 0.5, 0.5]]}", "Neighbours: Fe1 has 12 Fe at 2.68 Å [cuboctahedron]. Fe2 has 2 N at 1.89 Å (180° apart) and 12 Fe at 2.68 Å. N has 6 Fe at 1.89 Å [NFe₆ octahedron].", "PET-OMATPES | r²SCAN | Pm-3m | 10.88 | −0.069 | −24", "PET-OMat | PBE | Pm-3m | 10.82 | −0.042 | 19", "MACE-MPA-0 | PBE | Pm-3m | 10.78 | −0.040 | −27", "Each potential's energies are on its own scale. It relaxed the elements too, and the listed phases that were likeliest to compete: 3 compounds of other formulas. In PET-OMATPES the energy above these competing phases is −24 meV per atom, which is the height above the mixture.", "PET-MAD is left out, since it learned from calculations without spin. Given the above, the following numbers count as no result, and can be far off. PET-MAD gave a volume of 9.49 Å³ per atom, a formation energy of −0.163 eV per atom and a height of 200 meV per atom above the lowest mixture.", "In PET-OMATPES and MACE-MPA-0, the lowest mixture is 90% Fe₈N (from the Materials Project, space group I4/mmm) and 10% elemental N (based on a solid in space group Pa-3, relaxed from P2_13), by atoms. In PET-OMat, it is 60% elemental Fe (space group Im-3m) and 40% FeN (from the Materials Project, space group F-43m), by atoms. In PET-MAD, it is 77% Fe₈N (from the Materials Project, space group Fm-3m, relaxed from I4/mmm) and 23% FeN (from the Materials Project, space group F-43m), by atoms.", "In our tests against r²SCAN, PET-OMATPES's formation energies were typically 0.1 eV too high for each Fe (with a scatter of 0.15). The two that learned PBE differ by over 40 meV per atom in a height, although their atoms are arranged alike, so at least one of them is far off here.", "Relaxing the crystal took 2 steps in PET-OMATPES (from PET-OMat's result), 2 steps in PET-OMat and 2 steps in MACE-MPA-0."]}, "run_times": {"this_calculation": ["The learned potentials MACE-MPA-0, PET-MAD, PET-OMat and PET-OMATPES, relaxation in each, 8 runs: from 17 s (5 atoms) to 28 s (9 atoms) on 4 vCPUs, summing to 3.1 min."]}}